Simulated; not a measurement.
{"material": "amorphous SiO₂/largely crystalline HfO₂ with an oxide layer of 50% Tc and 50% Y, at 3.6×10¹⁴ cations/cm²", "family": "thinner and thicker dipole layers between amorphous silica and largely crystalline hafnia", "design": {"dopant": "Tc", "codopant": "Y", "share": 50, "cations": 4}, "added_cations_1e14_per_cm2": {"Tc": 1.81, "Y": 1.81}, "method": "Learned potentials made this structure. NEP89 quenched the two films, and PET-MAD relaxed them, and then, with every mass set to 25 u, melted the middle of the stack at 5000 K, held it at 3200 K for 4.5 ps, cooled it to 1400 K in 9 ps and then to 100 K, and relaxed it. r²SCAN at 500 eV (PAW, Γ point, dipole correction) then relaxed it for up to 12 steps, towards 0.12 eV/Å. Atoms tagged 0 stayed where the potentials put them, and those tagged 2 moved as one body. The undoped stacks' and crystalline oxides' values were calculated beforehand in the DFT code, with the same PAW files. A threshold shift is the vacuum step of a blank, which is the same stack with a layer of HfO₂, less this stack's. In trials with Tc alone, at eight cations a cell, no chain of bonds joined the silica to the hafnia in 8 of 11 cells. The shift of such a cell is that of two separate faces with the oxide between them, and not of a bonded gate stack. The blank's layer has as many cations as this one. What HSE06 adds to the blank is taken from a blank with eight. No cell was tested for whether bonds still join the silica to the hafnia.", "check_against_measurements": "At this dose the method failed its check. With La, Al and Y, mean shifts from the blank were 0.165 V off, where predicting no shift gives 0.166, though the three came out in the measured order. From the stack with no layer, which wasn't the check's zero, they were 0.05 V off. The measured values were interpolated or scaled from other doses, and the other elements and quantities are unchecked at this one. No measured shift was compared for Tc. Measured with Y alone, in other stacks: −0.14 V for 0.1 nm of its oxide, and −0.22 V for 0.7 nm (Zheng et al., IEEE Transactions on Electron Devices, 2022).", "limits": "There is no silicon channel, gate metal or fixed charge, and the layer was put at the interface by hand. The potentials have no explicit long-range electrostatics. PET-MAD's energies favour large dipoles more than r²SCAN's do, so it probably exaggerates differences between layers. The slab's free faces can set its gap. The melt's height is fixed by an assumed volume for each oxide, which the added thickness mostly repeats.", "note": "This is one small glass. Its step scatters from glass to glass by 0.6 to 1.2 V, depending on the layer, so only the mean of many is a prediction. A state's shares are as the DFT code divides it among the atoms, and another division would give other shares.", "zero_of_the_shifts": "The blank only adds HfO₂ to HfO₂, which should shift nothing, yet its vacuum step lies 0.21 ± 0.05 V from that of the stack with no layer, for an unknown cause. So the zero of these shifts is unsure by about that much, and those from the blank were mostly more negative than the measured ones.", "threshold_shift_of_all_cells_V": {"mean": -0.266, "standard_error": 0.083, "cells": 114, "mean_from_the_stack_with_no_layer": -0.044}, "r2SCAN": {"vacuum_step_hafnia_less_silica_eV": -1.643, "slab_gap_eV": 1.879, "highest_filled_state_shares": {"O": 0.94, "Si": 0.03, "Hf": 0.02, "Tc": 0.0, "Y": 0.01}, "lowest_empty_state_shares": {"O": 0.5, "Si": 0.01, "Hf": 0.0, "Tc": 0.48, "Y": 0.0}, "threshold_shift_V": 0.643, "largest_force_left_eV_per_angstrom": 0.101, "dopants": {"Tc": {"effective_coordination_number": 3.79, "oxygen_bond_angstrom": 1.711, "share_of_its_oxygens_on_Si": 0.12, "share_of_its_oxygens_on_Hf": 0.25}, "Y": {"effective_coordination_number": 5.6, "oxygen_bond_angstrom": 2.281, "share_of_its_oxygens_on_Si": 0.67, "share_of_its_oxygens_on_Hf": 0.33}}, "Si_O_Si_bridges": 43, "oxygens_on_one_Si": 10, "O_O_bonds": 0}, "structure_from_the_learned_potentials": {"cell_angstrom": [10.5, 10.5, 28.0], "elements": "O O Si O O O O Si Si O O Si O O O Si O O Si Si Si O O Si O O O Si O O Si Si O O O O O Si Si O O O Si Si O O Si O O Si O O O O O O O O O Si O Si Si O O O O Si Si O O Si O Hf O Hf O Hf Hf O O Hf Hf O O O O Hf O O O O O O O Hf O Hf O Hf O Hf O O Hf O O Hf O O O Hf O Hf O O O O O Hf O O O Hf O O O O Hf Hf O Hf Hf Hf O O O Hf O O O O O Hf O Tc O O O O Y Y O O O O Tc O", "tags": "01110100010100111001001000001100110001001010111011101010000110101111011111221112112122221122211211111212211122222222111112111212122112122221122211111111111111", "positions_angstrom": [[2.293, 9.936, 7.01], [8.111, 0.481, 9.386], [6.611, 9.003, 13.701], [2.993, 4.935, 10.839], [10.026, 10.475, 7.216], [9.568, 8.695, 10.903], [7.614, 9.796, 5.907], [3.198, 8.731, 6.416], [0.568, 2.601, 8.484], [6.013, 4.163, 14.978], [9.346, 1.275, 5.119], [6.586, 1.194, 12.057], [1.461, 1.271, 8.491], [9.196, 4.045, 5.25], [7.26, 4.65, 12.775], [6.566, 6.137, 9.637], [7.639, 8.228, 12.693], [6.15, 9.936, 8.062], [1.002, 10.329, 7.91], [8.337, 4.886, 11.611], [3.392, 6.002, 7.292], [3.493, 7.612, 7.569], [9.042, 6.32, 11.667], [0.441, 7.893, 5.616], [5.853, 1.203, 6.101], [0.282, 7.858, 7.257], [1.754, 5.787, 7.359], [6.083, 5.442, 6.558], [7.368, 7.498, 10.067], [5.869, 0.555, 10.707], [0.398, 6.431, 8.068], [9.341, 2.633, 6.039], [7.535, 4.865, 10.168], [5.796, 2.439, 12.746], [2.081, 8.043, 5.344], [0.166, 2.857, 6.942], [4.703, 9.292, 5.934], [2.372, 4.958, 9.362], [6.062, 10.117, 6.446], [10.09, 9.16, 5.035], [4.695, 4.849, 12.926], [6.029, 2.026, 8.562], [4.065, 5.786, 11.695], [9.2, 10.286, 5.81], [4.994, 2.388, 18.236], [1.536, 3.654, 9.134], [4.26, 0.945, 15.659], [9.614, 5.577, 7.472], [10.295, 0.617, 10.993], [5.962, 3.908, 13.388], [9.721, 2.568, 9.434], [6.267, 6.156, 8.001], [5.174, 8.279, 13.574], [4.55, 5.86, 6.091], [3.864, 0.218, 14.317], [10.116, 6.56, 5.104], [7.469, 5.895, 5.785], [5.995, 3.833, 6.562], [8.076, 2.392, 7.019], [6.502, 0.582, 9.194], [6.683, 0.041, 13.166], [9.087, 5.544, 5.896], [9.056, 1.397, 10.348], [3.85, 4.76, 8.262], [0.899, 9.416, 9.244], [1.541, 9.323, 11.83], [5.239, 6.133, 10.597], [0.406, 9.611, 10.783], [6.465, 2.39, 7.044], [8.01, 1.858, 11.535], [1.076, 6.158, 9.532], [8.376, 7.759, 11.342], [8.056, 4.494, 17.239], [8.264, 0.551, 18.815], [4.634, 0.446, 20.956], [8.126, 1.708, 22.535], [1.128, 9.568, 17.391], [1.167, 5.784, 18.786], [3.055, 3.336, 17.615], [6.372, 2.859, 22.964], [6.364, 4.633, 19.284], [6.718, 8.488, 17.239], [9.872, 4.294, 21.432], [5.751, 1.585, 15.829], [4.633, 5.696, 20.95], [9.879, 0.418, 22.909], [1.122, 0.452, 20.951], [4.628, 6.956, 22.532], [2.627, 1.776, 18.826], [4.868, 7.476, 16.981], [9.882, 8.109, 22.962], [8.129, 8.424, 21.149], [4.631, 8.423, 21.143], [6.32, 10.085, 18.991], [0.398, 1.537, 16.692], [4.627, 1.708, 22.535], [9.973, 1.767, 19.002], [4.768, 5.996, 18.768], [8.414, 9.734, 17.358], [6.276, 3.245, 16.862], [7.863, 2.066, 17.599], [1.124, 1.709, 22.534], [1.151, 4.172, 17.44], [1.123, 3.176, 21.142], [1.125, 6.959, 22.529], [9.904, 6.97, 19.194], [9.67, 3.484, 15.316], [9.687, 3.242, 17.567], [6.382, 0.418, 22.906], [4.626, 3.17, 21.14], [2.875, 5.666, 22.894], [9.879, 9.546, 21.435], [8.122, 5.702, 20.951], [2.874, 4.289, 21.43], [8.123, 3.175, 21.144], [1.117, 5.699, 20.949], [4.102, 10.276, 16.949], [2.938, 4.576, 19.326], [6.458, 7.179, 18.936], [9.959, 8.305, 17.743], [4.568, 4.718, 17.152], [2.876, 8.106, 22.96], [2.888, 9.762, 19.304], [4.442, 0.576, 18.838], [9.806, 4.477, 19.226], [6.377, 5.666, 22.908], [8.28, 7.21, 17.192], [6.376, 8.108, 22.965], [2.794, 8.332, 17.179], [6.382, 9.542, 21.438], [8.134, 0.451, 20.953], [1.099, 0.499, 18.806], [8.065, 5.829, 18.801], [6.375, 4.293, 21.434], [0.832, 2.024, 13.804], [9.874, 2.86, 22.962], [2.876, 0.417, 22.902], [8.128, 6.956, 22.536], [2.875, 2.858, 22.96], [2.948, 7.005, 18.739], [9.911, 9.716, 19.343], [1.128, 8.426, 21.138], [9.872, 5.668, 22.904], [2.879, 9.542, 21.435], [6.926, 8.793, 15.278], [10.225, 4.468, 13.979], [0.999, 7.068, 17.189], [3.211, 2.16, 16.028], [2.868, 7.78, 15.28], [9.126, 0.686, 14.673], [4.523, 6.541, 14.739], [2.936, 9.027, 13.378], [9.638, 4.003, 12.279], [1.379, 4.694, 14.065], [1.044, 9.948, 14.72], [3.375, 6.886, 12.61], [0.255, 0.944, 14.968], [9.576, 5.96, 14.328]]}, "structure_after_r2SCAN": {"cell_angstrom": [10.5, 10.5, 28.0], "elements": "O O Si O O O O Si Si O O Si O O O Si O O Si Si Si O O Si O O O Si O O Si Si O O O O O Si Si O O O Si Si O O Si O O Si O O O O O O O O O Si O Si Si O O O O Si Si O O Si O Hf O Hf O Hf Hf O O Hf Hf O O O O Hf O O O O O O O Hf O Hf O Hf O Hf O O Hf O O Hf O O O Hf O Hf O O O O O Hf O O O Hf O O O O Hf Hf O Hf Hf Hf O O O Hf O O O O O Hf O Tc O O O O Y Y O O O O Tc O", "tags": "01110100010100111001001000001100110001001010111011101010000110101111011111221112112122221122211211111212211122222222111112111212122112122221122211111111111111", "positions_angstrom": [[2.293, 9.936, 7.01], [8.121, 0.481, 9.332], [6.674, 8.927, 13.404], [2.993, 4.842, 10.819], [10.026, 10.475, 7.216], [9.54, 8.667, 10.592], [7.614, 9.796, 5.907], [3.198, 8.731, 6.416], [0.568, 2.601, 8.484], [6.23, 4.244, 14.797], [9.346, 1.275, 5.119], [6.659, 1.169, 12.016], [1.461, 1.271, 8.491], [9.196, 4.045, 5.25], [7.455, 4.568, 12.595], [6.568, 6.107, 9.598], [7.903, 8.202, 12.629], [6.15, 9.936, 8.062], [1.002, 10.329, 7.91], [8.47, 4.841, 11.388], [3.392, 6.002, 7.292], [3.493, 7.612, 7.569], [9.146, 6.287, 11.437], [0.441, 7.893, 5.616], [5.853, 1.203, 6.101], [0.282, 7.858, 7.257], [1.754, 5.787, 7.359], [6.083, 5.442, 6.558], [7.309, 7.48, 10.054], [5.908, 0.523, 10.696], [0.398, 6.431, 8.068], [9.341, 2.633, 6.039], [7.576, 4.835, 10.011], [5.88, 2.424, 12.677], [2.081, 8.043, 5.344], [0.166, 2.857, 6.942], [4.703, 9.292, 5.934], [2.373, 4.945, 9.348], [6.062, 10.117, 6.446], [10.09, 9.16, 5.035], [4.862, 4.842, 12.794], [6.029, 2.026, 8.562], [4.098, 5.701, 11.608], [9.2, 10.286, 5.81], [4.995, 2.326, 17.86], [1.532, 3.653, 9.114], [4.425, 0.903, 15.234], [9.614, 5.577, 7.472], [10.316, 0.555, 10.92], [6.129, 3.909, 13.237], [9.724, 2.563, 9.42], [6.267, 6.156, 8.001], [5.315, 8.241, 12.906], [4.55, 5.86, 6.091], [4.188, 0.168, 13.862], [10.116, 6.56, 5.104], [7.469, 5.895, 5.785], [5.995, 3.833, 6.562], [8.076, 2.392, 7.019], [6.51, 0.58, 9.178], [6.884, 0.004, 13.095], [9.087, 5.544, 5.896], [9.082, 1.363, 10.3], [3.85, 4.76, 8.262], [1.009, 9.383, 9.202], [1.44, 9.16, 11.774], [5.22, 6.065, 10.488], [0.391, 9.545, 10.685], [6.465, 2.39, 7.044], [8.071, 1.842, 11.492], [1.084, 6.149, 9.529], [8.444, 7.718, 11.199], [8.22, 4.436, 16.794], [8.323, 0.439, 18.354], [4.688, 0.291, 20.483], [8.18, 1.553, 22.062], [1.14, 9.496, 16.91], [1.228, 5.681, 18.331], [3.091, 3.224, 17.132], [6.426, 2.704, 22.491], [6.428, 4.461, 18.721], [6.707, 8.393, 16.993], [9.926, 4.138, 20.96], [5.85, 1.638, 15.502], [4.687, 5.541, 20.478], [9.933, 0.262, 22.436], [1.176, 0.296, 20.479], [4.682, 6.8, 22.059], [2.666, 1.651, 18.355], [4.876, 7.374, 16.771], [9.935, 7.954, 22.489], [8.183, 8.269, 20.676], [4.684, 8.268, 20.671], [6.378, 9.948, 18.571], [0.528, 1.507, 16.277], [4.68, 1.553, 22.062], [10.033, 1.634, 18.563], [4.77, 5.879, 18.345], [8.421, 9.645, 16.874], [6.372, 3.261, 16.606], [7.928, 2.014, 17.246], [1.177, 1.553, 22.061], [1.206, 4.101, 16.98], [1.177, 3.02, 20.67], [1.179, 6.804, 22.056], [9.974, 6.857, 18.712], [9.794, 3.379, 14.905], [9.774, 3.141, 17.145], [6.436, 0.262, 22.434], [4.68, 3.015, 20.667], [2.929, 5.511, 22.421], [9.932, 9.39, 20.963], [8.175, 5.546, 20.479], [2.928, 4.134, 20.957], [8.177, 3.019, 20.672], [1.171, 5.544, 20.476], [4.256, 10.222, 16.515], [2.985, 4.44, 18.869], [6.523, 7.04, 18.6], [9.996, 8.199, 17.256], [4.549, 4.644, 16.718], [2.93, 7.951, 22.487], [2.945, 9.625, 18.799], [4.483, 0.508, 18.387], [9.881, 4.354, 18.8], [6.43, 5.511, 22.435], [8.287, 7.135, 16.798], [6.43, 7.952, 22.493], [2.832, 8.274, 16.851], [6.435, 9.386, 20.965], [8.188, 0.295, 20.481], [1.139, 0.392, 18.344], [8.152, 5.73, 18.352], [6.428, 4.138, 20.962], [0.964, 2.076, 13.35], [9.927, 2.705, 22.489], [2.93, 0.262, 22.43], [8.181, 6.801, 22.063], [2.929, 2.702, 22.487], [2.951, 6.893, 18.392], [9.948, 9.577, 18.863], [1.182, 8.27, 20.665], [9.926, 5.512, 22.431], [2.933, 9.386, 20.962], [6.624, 8.453, 14.973], [10.458, 4.385, 13.631], [1.085, 6.996, 16.736], [3.265, 2.025, 15.562], [3.115, 7.881, 14.952], [9.428, 0.472, 14.221], [4.808, 6.667, 14.467], [3.131, 8.986, 13.0], [9.828, 3.979, 11.933], [1.612, 4.566, 13.751], [1.476, 10.084, 14.369], [3.395, 6.781, 12.527], [0.501, 0.953, 14.535], [9.853, 5.892, 13.982]]}, "run_times": ["melt and quench of 2 cells with the learned potential PET-MAD, 64 runs (158 atoms): 2,080 to 5,128 s each on 4 vCPUs (AMD EPYC, Intel Xeon).", "r²SCAN relaxation, 128 runs (158 atoms): 125 to 677 s each on 16 vCPUs (AMD EPYC, Intel Xeon).", "HSE06 single point, 3 runs (158 atoms): 720 to 1,061 s each on 16 vCPUs (AMD EPYC)."]}